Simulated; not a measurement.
{"formula": "NiPS3", "space_group": "C2/m", "property": "one free layer's structure and bands, and the energy to peel it off the crystal", "method": {"name": "r²SCAN+rVV10, with HSE06 for the gap that is marked so", "program": "dft", "known_error": "Layers with moments or a Hubbard U are all but untested against measurement, and in our tests of r²SCAN+rVV10 on others its exfoliation energies lay within the wide scatter of measurements for three crystals and 35% under the one measurement for a fourth, the gaps of 11 monolayers were on average a fifth narrower than tunnelling spectra give on a substrate (which itself narrows them), and the ionisation energies of three dichalcogenides were within 0.15 eV of the usual values on a substrate, so that with the narrow gaps their affinities came out 0.4 to 0.6 eV too large, while wide-gap BN's ionisation energy was 1.5 eV too small. Those tests were all without HSE06."}, "notes": ["The gap is called direct or indirect in the zone of the layer's magnetic cell.", "X lies along the layer's a, and Y along its b.", "The layer's values leave out spin–orbit coupling.", "The free layer keeps the order of spins that it has within the crystal, and no other was tried.", "The layer was relaxed with about 14 Å of vacuum between its images, keeping its symmetry, and wasn't tested for distortions or unstable vibrations. Its cell is converged to about 0.3% by its stress, with any steps made between relaxations in fixed cells.", "The space group and the ground state are the bulk crystal's, as are the sizes of the errors in the later notes, though their warnings about the method hold for the layer too.", "The remaining notes are on the crystal's structure and ground state.", "Without a U, the gap in r²SCAN+rVV10 of a compound with moments on an open d shell can be several times too narrow.", "r²SCAN+rVV10 can choose the wrong magnetic order, or give one to a crystal that really has none."], "caution": "Some of these results are doubtful; see the notes after them.", "values": {"exfoliation_energy_meV_per_Å2": 18.1, "exfoliation_energy_meV_per_atom": 53, "layer_band_gap_eV": 1.69, "layer_gap_is_direct": null, "layer_least_direct_gap_eV": 1.75, "layer_least_direct_gap_at": "a point 0.4 of the way from Γ to X", "layer_band_gap_hse06_eV": 3.05, "layer_ionisation_energy_eV": 6.28, "layer_electron_affinity_eV": 4.59, "layer_magnetic_order": "antiferromagnetic", "layer_thickness_between_outermost_nuclei_Å": 3.07, "layer_strain_when_freed_percent": 0.0, "layer_spacing_in_the_crystal_Å": 6.34, "shortest_contact_between_layers_Å": 3.73}, "structure": {"free_layer": {"layer_group_in_its_standard_setting": "p-31m", "cell": {"a": 5.806, "b": 10.053, "gamma": 90.0}, "columns": ["element", "x", "y", "height_Å", "moment_within_its_sphere_μB"], "atoms": [["Ni", 0.499, 0.1663, 0.0, -1.39], ["Ni", 0.499, 0.8337, 0.0, 1.39], ["Ni", 0.999, 0.3337, 0.0, -1.39], ["Ni", 0.999, 0.6663, 0.0, 1.39], ["P", 0.4992, 0.5, -1.08, 0.0], ["P", 0.9992, 0.0, -1.08, 0.0], ["P", 0.4988, 0.5, 1.08, 0.0], ["P", 0.9988, 0.0, 1.08, 0.0], ["S", 0.1576, 0.5, -1.533, 0.0], ["S", 0.6576, 0.0, -1.533, 0.0], ["S", 0.1704, 0.171, -1.527, -0.07], ["S", 0.1704, 0.829, -1.527, 0.07], ["S", 0.6704, 0.329, -1.527, -0.07], ["S", 0.6704, 0.671, -1.527, 0.07], ["S", 0.3276, 0.329, 1.527, -0.07], ["S", 0.3276, 0.671, 1.527, 0.07], ["S", 0.8276, 0.171, 1.527, -0.07], ["S", 0.8276, 0.829, 1.527, 0.07], ["S", 0.3404, 0.0, 1.533, 0.0], ["S", 0.8404, 0.5, 1.533, 0.0]], "relaxed_in": "r²SCAN+rVV10"}, "bulk_crystal": {"cell": {"a": 5.806, "b": 10.053, "c": 6.628, "beta": 106.89}, "sites": [["Ni", "4g", 0, 0.1666, 0], ["P", "4i", 0.4423, 0, 0.8295], ["S", "4i", 0.2385, 0, 0.241], ["S", "8j", 0.2516, 0.3288, 0.2403]], "relaxed_in": "r²SCAN+rVV10", "starting_structure": "a calculated one from the Materials Project"}}, "ground_state": {"method": "r²SCAN+rVV10", "program": "dft", "energy_above_hull_meV_per_atom": 0, "magnetic_order": "antiferromagnetic"}, "notes_on_the_results": {"notes": ["The layer's gap comes out indirect, with its valence top at a point 0.5 of the way from Γ to X and its conduction bottom at Y, but by under 0.1 eV, too little for the method to settle.", "In HSE06, by the DFT code, at the same positions and without spin–orbit coupling, the layer's gap is 3.05 eV. The crystal's gap in HSE06 is 2.94 eV.", "The cell given is the layer's magnetic one, with 2 times the area of its chemical cell.", "The shortest contact between the crystal's layers is P–S, which may be partly a chemical bond, unlike those in the van der Waals crystals of our tests."]}, "run_times": {"this_property": ["r²SCAN+rVV10 single point, 10 runs (20 atoms, spin-polarised): from 16 s (60 k-points) to 74 s (12 k-points, cell with vacuum) on 16 vCPUs, summing to 5.4 min.", "r²SCAN+rVV10 relaxation in a fixed cell (20 atoms, 12 k-points, spin-polarised, cell with vacuum, 4 steps): 1.9 min on 16 vCPUs (Intel Xeon).", "r²SCAN+rVV10 single point with band energies, 3 runs (20 atoms, 12 k-points, spin-polarised, cell with vacuum): from 41 s (bands at 11 k-points) to 82 s (bands at 24 k-points) on 16 vCPUs, summing to 3.4 min.", "HSE06 single point with band energies (20 atoms, 6 k-points, bands at 3 k-points, spin-polarised, cell with vacuum): 8.4 min on 32 vCPUs (AMD EPYC).", "HSE06 single point with band energies (20 atoms, 18 k-points, bands at 7 k-points, spin-polarised): 4.4 min on 16 vCPUs (AMD EPYC).", "Together these used 8.5 vCPU-hours."]}}